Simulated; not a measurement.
{"formula": "Rb3Y3NpSe8", "space_group": "R-3m", "property": "Bader charges", "method": {"name": "r²SCAN+rVV10, with Bader's analysis of the density", "program": "our DFT code", "known_error": "In our tests on over 100 crystals, our DFT code's and VASP's mean charges of an element differed by 0.01 e in the median, and by about 0.3 e at most, in perchlorates, where our DFT code's match a calculation with all the electrons."}, "notes": ["Sites are numbered by element in the order of the structure's list, and are given only where an element's atoms differ by 0.05 e or more.", "A Bader charge is not an oxidation state: in a salt it's usually smaller, and in an alloy it also counts how the atoms share the space.", "Our own script averages the atoms' charges, and gives any maximum of the density on a bond between two like atoms of a non-metal or metalloid to those atoms.", "The values leave out spin–orbit coupling.", "The remaining notes are on the crystal's structure and ground state.", "A partly filled 5f shell has several states in r²SCAN, and a calculation can end in one that is up to 0.1 eV per atom above the lowest, with another gap and another ranking of the magnetic orders.", "The ground state's moments on neptunium are the spins alone, without the orbital moments that spin–orbit coupling brings. The real moments on neptunium, and their order, may be quite different, or they may vanish.", "r²SCAN puts the filled 5f levels of neptunium too high and the empty ones too low, so the real gap may be much wider than r²SCAN's.", "With spin–orbit coupling a gap in r²SCAN+rVV10 is usually too narrow, so it needn't be nearer the real one than the gap without.", "r²SCAN+rVV10 can choose the wrong magnetic order, or give one to a crystal that really has none."], "caution": "The crystal's structure or ground state is in some doubt; see the notes after the results.", "structure": {"cell": {"a": 8.327, "c": 24.018}, "sites": [["Rb", "9d", 0.5, 0, 0.5], ["Y", "9e", 0.5, 0, 0], ["Np", "3a", 0, 0, 0], ["Se", "6c", 0, 0, 0.2679], ["Se", "18h", 0.1651, 0.8349, 0.0648]], "relaxed_in": "r²SCAN+rVV10", "starting_structure": "a calculated one from the Alexandria database"}, "values": {"mean_charges_e": {"Rb": 0.8, "Y": 1.97, "Np": 1.91, "Se": -1.28}, "charges_of_unlike_sites_e": {"Se1": -1.38, "Se2": -1.25}, "mean_basin_volumes_Å3": {"Rb": 28.8, "Y": 15.3, "Np": 20.3, "Se": 39.0}}, "ground_state": {"method": "r²SCAN+rVV10", "program": "our DFT code", "energy_above_hull_meV_per_atom": 9, "magnetic_order": "antiferromagnetic"}, "notes_on_the_results": {"notes": ["The basins leave out 3% of the cell, where the density is under 0.001 electrons per bohr³.", "The remaining notes are on the crystal's structure and ground state.", "The ground state's band edges weren't searched for again with spin–orbit coupling, so its gap with that may be too wide."]}, "run_times": {"this_property": ["Our DFT code, r²SCAN+rVV10 single point with Bader charges (30 atoms, 48 k-points, spin-polarised): 3.6 min on 16 vCPUs (Intel Xeon)."]}}